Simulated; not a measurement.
{"material": "Nb₃Ga₂ on AlGaAs₂(001)", "family": "metallic compounds on III–V and II–VI semiconductors", "design": {"semiconductor": "AlGaAs2", "face": "(001)", "contact": "Nb3Ga2"}, "name": "Nb₃Ga₂ on AlGaAs₂(001)", "semiconductor": "AlGaAs2", "semiconductor_face": "(001)", "contact": "Nb3Ga2", "contact_structure": "relaxed from COD 1523839", "contact_space_group": "P4/mbm", "spin": "none, so any magnetic order is left out", "terminating_element": null, "segregated_element": null, "method": "Periodic cells of alternating semiconductor and contact, each with two interfaces and its own orientation of the contact, which takes the strain. The learned potential PET-MAD chose each cell's endings and arrangement. Our DFT code then relaxed all but the semiconductor's middle in r²SCAN (with that build's own PAW datasets, at 480 eV). That build's own runs of the bulk crystals set its energies and levels against tables of the crystals' lattices, energies of formation and HSE06 band edges. Those tables and the comparison with measurements were made beforehand, with older builds of our DFT code. A barrier joins r²SCAN's Fermi level to the bulk's HSE06 band edges through the electrostatic potential in that middle, with spin–orbit coupling in the valence edge. It and the interface energy are means of the cell's two interfaces. The interface energy is against the bulk semiconductor and the strained contact, whose strain energy is the learned potential's, at the chemical potentials given, which are in the middle of any range that is left free, and against the pure element for any added atoms. That with no reservoir has each cell at the potentials that favour it least, of those that the two crystals allow with the difference between the two mixed elements held as given. A relaxation has settled once its forces are under 0.12 eV/Å and the next step promises under 0.03 eV, or once they are under 0.35 eV/Å and two steps have gained under 0.03 eV.", "check_against_measurements": {"summary": "This method failed its comparison with measurements on such contacts. Against 47 published barriers of cleanly laid contacts on III–V crystals, nearly all pure metals and two on an antimony-covered face, it was 0.30 eV off (root mean square), and 0.19 eV too low on average. The difference between two contacts on one crystal was 0.22 eV off, which is worse than the 0.17 eV of predicting none, though the difference between two semiconductors under one metal did beat that. These compounds, the ordered alloys and interface energies are unchecked. So these values are this method's, and aren't known to be a real contact's.", "properties": {}}, "notes": ["with one cell, the barrier is that of the arrangement found, and another search could give a different one", "arsenic's chemical potential is against its layers as r²SCAN relaxed them, which lie much further apart than in grey arsenic", "every interface is clean and at 0 K; the search lets the outer 3 to 4 Å of each crystal mix, which for a reactive metal can take up most or all of the contact, as that may be only 11 Å thick", "the search is short and can miss the lowest arrangement, and the barriers have no image lowering or band bending", "the k-mesh is shifted to leave out the zone's centre, so states at a band's very edge aren't sampled; a negative barrier means that the Fermi level lies in the band, and its size is rough", "VASP supplied the band edges' small steps from the k-mesh to the true extrema, and the spin–orbit shift", "the two mixed elements' chemical potentials differ as the energies of formation of AlAs and GaAs do, or as nearly as the contact allows", "AlGaAs₂ is an ordered crystal, which stands for the alloy with equal parts", "a parent compound's calculated gap is 0.2 to 0.4 eV too narrow, so this crystal's is probably narrower than the real alloy's"], "caution": "Some of these results are doubtful; see the notes after them.", "electron_barrier_eV": 0.96, "hole_barrier_eV": 0.78, "hse06_band_gap_eV": 1.74, "interface_energy_J_per_m2": 1.25, "interface_energy_with_no_reservoir_J_per_m2": 1.55, "values_are": "means over the cells", "cells_without_a_result": 0, "barrier_standard_error_eV": 0.14, "barrier_standard_error_is": "from the 0.14 eV by which such a contact's cells usually scatter", "chemical_potentials_against_the_elements_eV": {"Al": -0.79, "Ga": -0.45, "As": -0.45, "Nb": -0.45}, "cells": [{"contact_face": "(100)", "contact_strains_percent": [6.9, -6.7], "area_angstrom2": 96.7, "formula": "Al24As54Ga64Nb63", "electron_barrier_eV": 0.96, "hole_barrier_eV": 0.78, "interface_energy_J_per_m2": 1.25, "k_mesh": [4, 2, 1], "largest_force_eV_per_angstrom": 0.225, "relaxation_settled": true, "thickest_mixed_layer_angstrom": 0.3, "contact_atoms": 103, "contact_atoms_over_3.6_angstrom_from_the_semiconductors": 73, "structure_from_the_learned_potential": {"lattice_angstrom": [[8.029, 0.0, 0.0], [0.0, 12.044, 0.0], [-2.99, 3.725, 42.353]], "species": ["Nb", "Nb", "Nb", "Nb", "Ga", "Ga", "Ga", "Ga", "Nb", "Nb", "Nb", "Nb", "Nb", "Nb", "Nb", "Ga", "As", "As", "As", "As", "As", "As", "Al", "Al", "Al", "Al", "Al", "Al", "As", "As", "As", "As", "As", "As", "Ga", "Ga", "Ga", "Ga", "Ga", "Ga", "As", "As", "As", "As", "As", "As", "Al", "Al", "Al", "Al", "Al", "Al", "As", "As", "As", "As", "As", "As", "Ga", "Ga", "Ga", "Ga", "Ga", "Ga", "As", "As", "As", "As", "As", "As", "Al", "Al", "Al", "Al", "Al", "Al", "As", "As", "As", "As", "As", "As", "Ga", "Ga", "Ga", "Ga", "Ga", "Ga", "As", "As", "As", "As", "As", "As", "Al", "Al", "Al", "Al", "Al", "Al", "As", "As", "As", "As", "As", "As", "Ga", "Ga", "Ga", "Ga", "Ga", "Ga", "As", "As", "As", "As", "As", "Nb", "Nb", "Nb", "Ga", "Ga", "Nb", "Ga", "As", "Nb", "Nb", "Nb", "Nb", "Ga", "Ga", "Ga", "Ga", "Nb", "Nb", "Nb", "Nb", "Nb", "Nb", "Nb", "Nb", "Ga", "Ga", "Ga", "Ga", "Nb", "Nb", "Nb", "Nb", "Ga", "Ga", "Ga", "Ga", "Nb", "Nb", "Nb", "Nb", "Nb", "Nb", "Nb", "Nb", "Ga", "Ga", "Ga", "Ga", "Nb", "Nb", "Nb", "Nb", "Ga", "Ga", "Ga", "Ga", "Nb", "Nb", "Nb", "Nb", "Nb", "Nb", "Nb", "Nb", "Ga", "Ga", "Ga", "Ga", "Nb", "Nb", "Nb", "Nb", "Ga", "Ga", "Ga", "Ga", "Nb", "Nb", "Nb", "Nb", "Nb", "Nb", "Nb", "Nb", "Ga", "Ga", "Ga", "Ga"], "cartesian_positions_angstrom": [[4.687, 9.355, -14.654], [6.72, 6.362, -14.628], [0.644, 3.378, -14.612], [2.686, 0.294, -14.59], [2.93, 4.53, -13.829], [0.79, 7.619, -13.74], [4.88, 1.573, -13.59], [7.053, 10.174, -13.608], [1.88, 9.967, -13.547], [3.843, 6.98, -13.456], [5.856, 4.056, -13.45], [7.743, 0.778, -13.324], [4.658, 11.215, -12.632], [2.381, 2.307, -12.594], [0.752, 5.348, -12.494], [5.285, 8.714, -12.02], [6.216, 6.328, -11.977], [7.925, 3.018, -11.979], [1.99, 11.916, -11.802], [2.123, 7.882, -11.58], [3.139, 4.389, -11.313], [6.291, 0.444, -11.094], [1.978, 9.99, -10.131], [5.935, 10.253, -10.032], [2.126, 2.113, -9.9], [1.968, 6.045, -9.853], [5.894, 5.166, -9.806], [6.09, 2.507, -9.736], [7.993, 9.999, -8.689], [3.952, 10.078, -8.604], [7.949, 5.929, -8.55], [4.006, 6.071, -8.487], [0.116, 2.032, -8.462], [4.053, 2.024, -8.422], [8.001, 8.0, -7.179], [0.01, 12.004, -7.153], [4.014, 8.079, -7.1], [3.986, 12.039, -7.078], [3.991, 4.047, -7.048], [0.069, 4.01, -7.027], [6.032, -0.021, -5.698], [6.038, 4.02, -5.665], [6.027, 8.045, -5.693], [1.983, -0.016, -5.67], [2.033, 4.025, -5.602], [1.98, 8.034, -5.709], [6.022, 10.037, -4.256], [6.022, 2.007, -4.256], [6.022, 6.022, -4.256], [2.007, 10.037, -4.256], [2.007, 2.007, -4.256], [2.007, 6.022, -4.256], [0.0, 10.037, -2.844], [0.0, 2.007, -2.844], [0.0, 6.022, -2.844], [4.015, 10.037, -2.844], [4.015, 2.007, -2.844], [4.015, 6.022, -2.844], [0.0, 0.0, -1.422], [8.029, 4.015, -1.422], [8.029, 8.029, -1.422], [4.015, 12.044, -1.422], [4.015, 4.015, -1.422], [4.015, 8.029, -1.422], [6.022, 0.0, -0.0], [6.022, 4.015, -0.0], [6.022, 8.029, -0.0], [2.007, 0.0, -0.0], [2.007, 4.015, -0.0], [2.007, 8.029, -0.0], [6.022, 10.037, 1.411], [6.022, 2.007, 1.411], [6.022, 6.022, 1.411], [2.007, 10.037, 1.411], [2.007, 2.007, 1.411], [2.007, 6.022, 1.411], [0.0, 10.037, 2.822], [0.0, 2.007, 2.822], [0.0, 6.022, 2.822], [4.015, 10.037, 2.822], [4.015, 2.007, 2.822], [4.015, 6.022, 2.822], [0.0, 0.0, 4.245], [8.029, 4.015, 4.245], [8.029, 8.029, 4.245], [4.015, 12.044, 4.245], [4.015, 4.015, 4.245], [4.015, 8.029, 4.245], [6.021, -0.071, 5.698], [6.008, 4.047, 5.671], [5.994, 8.069, 5.7], [2.025, -0.013, 5.662], [2.015, 4.012, 5.659], [2.026, 8.014, 5.664], [5.97, 1.989, 6.983], [2.144, 2.003, 7.04], [2.064, 10.022, 7.07], [5.85, 6.067, 7.094], [1.981, 6.009, 7.081], [6.08, 10.004, 7.252], [0.017, 1.912, 8.282], [7.908, 6.253, 8.368], [3.983, 9.996, 8.594], [4.104, 2.125, 8.549], [0.184, 9.922, 8.635], [3.892, 5.946, 8.666], [8.029, 4.071, 9.225], [0.292, 0.045, 9.852], [4.073, 0.068, 9.863], [3.193, 7.98, 9.91], [0.597, 7.924, 10.274], [3.763, 4.0, 10.336], [6.229, 11.409, 11.028], [0.828, 4.325, 11.384], [2.2, 0.92, 11.4], [4.483, 8.346, 12.034], [6.135, 5.148, 12.165], [2.675, 3.292, 12.748], [0.62, 6.519, 12.763], [6.722, 9.482, 12.779], [7.367, 0.604, 12.832], [5.454, 2.777, 12.835], [4.43, 0.312, 12.839], [3.49, 5.954, 12.829], [1.38, 9.202, 12.965], [7.802, 3.917, 13.856], [3.688, 10.019, 13.897], [5.812, 7.046, 13.892], [1.744, 0.921, 13.978], [5.986, 11.206, 14.692], [1.969, 5.168, 14.698], [3.964, 2.158, 14.794], [7.98, 8.206, 14.79], [4.792, 4.596, 14.963], [2.747, 7.618, 15.002], [0.722, 10.64, 15.154], [6.716, 1.588, 15.214], [1.806, 3.104, 16.178], [3.802, 0.071, 16.214], [7.868, 6.112, 16.173], [5.804, 9.124, 16.169], [6.952, 3.735, 16.469], [0.92, 0.7, 16.534], [4.957, 6.675, 16.444], [2.94, 9.689, 16.486], [2.716, 5.559, 17.32], [4.725, 2.55, 17.361], [0.706, 8.573, 17.36], [6.706, 11.579, 17.352], [0.488, 4.42, 18.224], [2.492, 1.409, 18.239], [6.498, 7.427, 18.203], [4.491, 10.421, 18.233], [7.652, 2.007, 18.55], [1.649, 11.024, 18.544], [5.65, 5.008, 18.532], [3.649, 7.996, 18.512], [2.639, 3.499, 19.646], [4.646, 0.48, 19.645], [0.625, 6.51, 19.643], [6.654, 9.512, 19.643], [5.49, 2.916, 19.953], [7.503, 11.943, 19.946], [3.484, 5.921, 19.941], [1.489, 8.928, 19.95], [7.731, 4.057, 20.821], [1.707, 1.043, 20.823], [5.728, 7.056, 20.812], [3.722, 10.066, 20.82], [1.941, 5.196, 21.691], [3.944, 2.179, 21.69], [7.964, 8.196, 21.687], [5.953, 11.213, 21.687], [6.798, 1.597, 21.996], [0.777, 10.627, 21.999], [4.793, 4.603, 21.995], [2.793, 7.608, 21.994], [1.781, 3.108, 23.1], [3.783, 0.084, 23.101], [7.815, 6.11, 23.117], [5.802, 9.11, 23.091], [6.957, 3.693, 23.421], [0.927, 0.685, 23.411], [4.954, 6.687, 23.416], [2.938, 9.695, 23.406], [2.722, 5.546, 24.309], [4.725, 2.555, 24.289], [0.702, 8.565, 24.28], [6.725, 11.575, 24.277], [0.491, 4.403, 25.172], [2.48, 1.447, 25.132], [6.502, 7.426, 25.157], [4.488, 10.401, 25.127], [7.633, 1.995, 25.462], [1.658, 11.044, 25.434], [5.631, 5.001, 25.478], [3.644, 7.982, 25.469], [2.65, 3.485, 26.662], [4.692, 0.488, 26.44], [0.641, 6.509, 26.567], [6.648, 9.545, 26.533], [5.455, 2.914, 26.916], [7.521, 11.926, 26.864], [3.459, 5.91, 26.953], [1.506, 8.953, 26.851]]}, "structure_relaxed_in_r2scan": {"lattice_angstrom": [[8.029, 0.0, 0.0], [0.0, 12.044, 0.0], [-3.027, 3.746, 42.382]], "species": ["Nb", "Nb", "Nb", "Nb", "Ga", "Ga", "Ga", "Ga", "Nb", "Nb", "Nb", "Nb", "Nb", "Nb", "Nb", "Ga", "As", "As", "As", "As", "As", "As", "Al", "Al", "Al", "Al", "Al", "Al", "As", "As", "As", "As", "As", "As", "Ga", "Ga", "Ga", "Ga", "Ga", "Ga", "As", "As", "As", "As", "As", "As", "Al", "Al", "Al", "Al", "Al", "Al", "As", "As", "As", "As", "As", "As", "Ga", "Ga", "Ga", "Ga", "Ga", "Ga", "As", "As", "As", "As", "As", "As", "Al", "Al", "Al", "Al", "Al", "Al", "As", "As", "As", "As", "As", "As", "Ga", "Ga", "Ga", "Ga", "Ga", "Ga", "As", "As", "As", "As", "As", "As", "Al", "Al", "Al", "Al", "Al", "Al", "As", "As", "As", "As", "As", "As", "Ga", "Ga", "Ga", "Ga", "Ga", "Ga", "As", "As", "As", "As", "As", "Nb", "Nb", "Nb", "Ga", "Ga", "Nb", "Ga", "As", "Nb", "Nb", "Nb", "Nb", "Ga", "Ga", "Ga", "Ga", "Nb", "Nb", "Nb", "Nb", "Nb", "Nb", "Nb", "Nb", "Ga", "Ga", "Ga", "Ga", "Nb", "Nb", "Nb", "Nb", "Ga", "Ga", "Ga", "Ga", "Nb", "Nb", "Nb", "Nb", "Nb", "Nb", "Nb", "Nb", "Ga", "Ga", "Ga", "Ga", "Nb", "Nb", "Nb", "Nb", "Ga", "Ga", "Ga", "Ga", "Nb", "Nb", "Nb", "Nb", "Nb", "Nb", "Nb", "Nb", "Ga", "Ga", "Ga", "Ga", "Nb", "Nb", "Nb", "Nb", "Ga", "Ga", "Ga", "Ga", "Nb", "Nb", "Nb", "Nb", "Nb", "Nb", "Nb", "Nb", "Ga", "Ga", "Ga", "Ga"], "cartesian_positions_angstrom": [[4.748, 9.287, -14.655], [6.742, 6.341, -14.665], [0.648, 3.339, -14.63], [2.737, 0.274, -14.562], [2.932, 4.493, -13.907], [0.763, 7.654, -13.734], [4.918, 1.567, -13.536], [7.136, 10.112, -13.602], [1.944, 9.978, -13.564], [3.874, 6.901, -13.409], [5.87, 4.053, -13.492], [7.767, 0.756, -13.347], [4.768, 11.11, -12.684], [2.372, 2.34, -12.566], [0.784, 5.354, -12.544], [5.436, 8.647, -12.004], [6.292, 6.328, -11.976], [7.902, 3.028, -12.009], [1.974, 11.919, -11.81], [2.128, 7.882, -11.605], [3.2, 4.523, -11.44], [6.183, 0.515, -11.133], [1.979, 10.03, -10.162], [5.912, 10.272, -10.045], [2.067, 2.085, -9.914], [2.014, 6.079, -9.851], [5.94, 5.178, -9.803], [6.018, 2.538, -9.736], [7.99, 10.023, -8.704], [3.934, 10.074, -8.593], [7.981, 5.943, -8.536], [4.034, 6.073, -8.472], [0.058, 2.019, -8.471], [3.997, 2.022, -8.412], [8.004, 8.028, -7.184], [-0.005, 12.004, -7.15], [4.014, 8.088, -7.092], [3.968, 12.032, -7.069], [3.97, 4.045, -7.04], [0.063, 4.002, -7.032], [6.019, -0.021, -5.699], [6.028, 4.019, -5.674], [6.033, 8.049, -5.693], [1.968, -0.015, -5.666], [2.017, 4.023, -5.6], [1.976, 8.037, -5.708], [6.022, 10.037, -4.256], [6.022, 2.007, -4.256], [6.022, 6.022, -4.256], [2.007, 10.037, -4.256], [2.007, 2.007, -4.256], [2.007, 6.022, -4.256], [0.0, 10.037, -2.844], [0.0, 2.007, -2.844], [0.0, 6.022, -2.844], [4.015, 10.037, -2.844], [4.015, 2.007, -2.844], [4.015, 6.022, -2.844], [0.0, 0.0, -1.422], [8.029, 4.015, -1.422], [8.029, 8.029, -1.422], [4.015, 12.044, -1.422], [4.015, 4.015, -1.422], [4.015, 8.029, -1.422], [6.022, 0.0, 0.0], [6.022, 4.015, 0.0], [6.022, 8.029, 0.0], [2.007, 0.0, 0.0], [2.007, 4.015, 0.0], [2.007, 8.029, 0.0], [6.022, 10.037, 1.411], [6.022, 2.007, 1.411], [6.022, 6.022, 1.411], [2.007, 10.037, 1.411], [2.007, 2.007, 1.411], [2.007, 6.022, 1.411], [0.0, 10.037, 2.822], [0.0, 2.007, 2.822], [0.0, 6.022, 2.822], [4.015, 10.037, 2.822], [4.015, 2.007, 2.822], [4.015, 6.022, 2.822], [0.0, 0.0, 4.245], [8.029, 4.015, 4.245], [8.029, 8.029, 4.245], [4.015, 12.044, 4.245], [4.015, 4.015, 4.245], [4.015, 8.029, 4.245], [6.02, -0.085, 5.695], [6.006, 4.042, 5.663], [5.993, 8.066, 5.691], [2.019, -0.014, 5.659], [2.015, 4.011, 5.647], [2.026, 8.018, 5.652], [5.97, 1.982, 6.983], [2.128, 2.005, 7.042], [2.068, 10.021, 7.072], [5.844, 6.06, 7.09], [2.006, 6.005, 7.067], [6.06, 9.994, 7.261], [0.01, 1.928, 8.306], [7.929, 6.246, 8.33], [3.967, 9.994, 8.623], [4.093, 2.087, 8.54], [0.171, 9.913, 8.608], [3.897, 5.962, 8.658], [7.974, 4.089, 9.28], [0.299, 0.03, 9.838], [4.062, 0.059, 9.918], [3.129, 7.974, 9.962], [0.48, 7.897, 10.234], [3.667, 3.968, 10.257], [6.272, 11.384, 11.011], [0.735, 4.402, 11.458], [2.15, 0.82, 11.456], [4.49, 8.406, 12.044], [6.091, 5.131, 12.139], [2.678, 3.383, 12.709], [0.623, 6.636, 12.753], [6.754, 9.462, 12.805], [7.479, 0.235, 12.949], [5.506, 2.77, 12.832], [4.492, 0.342, 12.81], [3.538, 5.994, 12.818], [1.449, 9.194, 12.968], [7.76, 4.035, 13.923], [3.695, 10.082, 13.89], [5.84, 7.063, 13.899], [1.758, 0.988, 13.965], [5.966, 11.227, 14.726], [2.006, 5.199, 14.686], [3.993, 2.188, 14.77], [8.018, 8.221, 14.833], [4.807, 4.623, 14.967], [2.764, 7.642, 15.014], [0.693, 10.664, 15.121], [6.765, 1.643, 15.098], [1.83, 3.121, 16.163], [3.81, 0.094, 16.195], [7.909, 6.105, 16.176], [5.83, 9.135, 16.18], [6.932, 3.735, 16.489], [0.913, 0.728, 16.517], [4.949, 6.7, 16.448], [2.926, 9.724, 16.474], [2.715, 5.566, 17.327], [4.724, 2.555, 17.373], [0.72, 8.57, 17.381], [6.714, 11.585, 17.355], [0.496, 4.408, 18.232], [2.495, 1.408, 18.236], [6.507, 7.416, 18.216], [4.492, 10.43, 18.232], [7.626, 2.006, 18.55], [1.629, 11.028, 18.532], [5.636, 5.006, 18.524], [3.637, 8.01, 18.508], [2.628, 3.499, 19.662], [4.633, 0.487, 19.656], [0.62, 6.511, 19.659], [6.64, 9.513, 19.658], [5.494, 2.917, 19.965], [7.509, 11.937, 19.956], [3.494, 5.921, 19.947], [1.498, 8.929, 19.965], [7.735, 4.056, 20.834], [1.712, 1.046, 20.829], [5.73, 7.063, 20.835], [3.724, 10.077, 20.826], [1.941, 5.208, 21.699], [3.942, 2.194, 21.706], [7.967, 8.207, 21.699], [5.95, 11.23, 21.703], [6.816, 1.609, 22.006], [0.794, 10.637, 22.006], [4.807, 4.616, 22.008], [2.815, 7.616, 22.009], [1.802, 3.119, 23.121], [3.799, 0.095, 23.116], [7.839, 6.115, 23.144], [5.825, 9.114, 23.114], [6.961, 3.708, 23.445], [0.929, 0.7, 23.422], [4.956, 6.702, 23.439], [2.932, 9.714, 23.417], [2.718, 5.554, 24.304], [4.737, 2.552, 24.304], [0.702, 8.569, 24.29], [6.731, 11.585, 24.3], [0.517, 4.378, 25.212], [2.486, 1.46, 25.153], [6.519, 7.412, 25.181], [4.486, 10.407, 25.135], [7.622, 1.98, 25.488], [1.649, 11.059, 25.472], [5.613, 5.006, 25.514], [3.63, 7.988, 25.505], [2.652, 3.444, 26.798], [4.689, 0.507, 26.447], [0.653, 6.494, 26.596], [6.624, 9.556, 26.536], [5.456, 2.917, 26.942], [7.511, 11.914, 26.913], [3.426, 5.887, 26.959], [1.494, 8.95, 26.842]]}}], "notes_on_the_results": {"notes": ["the search could add or remove atoms at the chemical potentials given, as if from a reservoir, and the interface energy includes what that gained; had the two crystals been their only source, with pure elements left over or the alloy's proportions shifted, the same cells would give 1.55 J/m², or less if those elements reacted in turn", "along (001) this ordered alloy is a stack of pure planes, and the search tried only three of each face's four endings, so which parent compound's layer meets the contact, and a surplus of up to a plane, may come from that limit or from only a slight preference"]}, "run_times": ["structure search with the learned potential PET-MAD (205 atoms): 989 s on 16 vCPUs (AMD EPYC).", "r²SCAN relaxation of a contact's cell in our DFT code (205 atoms): 599 s on 32 vCPUs (Intel Xeon).", "r²SCAN single point of a contact's cell in our DFT code (205 atoms): 266 s on 32 vCPUs (Intel Xeon).", "r²SCAN single point of the bulk semiconductor in our DFT code (4 atoms): 3 s on 16 vCPUs (AMD EPYC).", "r²SCAN single points of the bulk references in our DFT code, 5 runs (1 to 10 atoms): 5 to 17 s each on 8 vCPUs (AMD EPYC, Intel Xeon).", "r²SCAN single points of the bulk references in our DFT code (1 atoms): 5 s on 16 vCPUs (AMD EPYC)."]}